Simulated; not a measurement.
{"formula": "Ba3Pt7In2", "space_group": "R-3m", "property": "relaxed structure and formation energy", "method": {"name": "r²SCAN", "program": "our DFT code", "known_error": "On alloys and other crystals with few anions or none in our tests, it missed measured formation enthalpies by 0.05 eV per atom and volumes by 1.5% on average. Its competing phases and elements may have used any of our builds. Put on one zero, their energies agreed within 0.13 meV per atom in nine of ten, but about one magnetic run in fifty ended in another state."}, "notes": ["A learned potential took the relaxation's first steps, and DFT finished it. No distortion of lower symmetry was looked for, except any that an order of spins or orbitals brings, so the crystal may be unstable against one.", "The values with spin–orbit coupling rest on a further run, with no atom moved. All the others leave it out. In our tests on six compounds, our DFT code and VASP differed by 0.01 eV per atom on average in the coupling's effect on the formation energy.", "The hull is built from a list of measured and predicted phases of these elements, in the same method. Most of those were relaxed by a learned potential and then loosely by DFT, which in a few left the potential's cell as it was.", "In our tests the cohesive energies of 22 transition metals missed by 0.4 eV per atom on average, and a compound carries its elements' errors in proportion.", "The states at the Fermi level are averaged over about 0.1 eV.", "A label such as Ba1 counts that element's sites, in the structure's order.", "The formation energy is relative to bcc Ba, fcc Pt and tetragonal In.", "Our list of phases has no other structure of this formula, so none was compared."], "values": {"formation_energy_eV_per_atom": -0.776, "energy_above_hull_meV_per_atom": 33, "cohesive_energy_eV_per_atom": 5.0, "band_gap_eV": 0.0, "states_at_fermi_level_per_eV_per_atom": 0.46, "unenhanced_sommerfeld_coefficient_mJ_per_K2_per_mol_of_atoms": 1.09, "density_g_per_cm3": 12.85, "volume_Å3_per_atom": 21.61, "magnetic_order": "none", "formation_energy_with_spin_orbit_eV_per_atom": -0.735, "band_gap_with_spin_orbit_eV": 0.0, "states_at_fermi_level_with_spin_orbit_per_eV_per_atom": 0.45, "dimensions_of_bonding": 3, "is_polar": false, "nearest_neighbours_Å": {"Pt–In": 2.71, "Pt–Pt": 2.81, "Ba–Pt": 3.32, "Ba–In": 3.36}, "neighbours": {"Ba1": "6 In at 3.36 Å, 12 Pt at 3.62 Å and 2 Ba at 3.75 Å", "Ba2": "12 Pt (6 at 3.32, 3 at 3.42 and 3 at 3.43 Å) and 4 Ba (3 at 3.62 and 1 at 3.75 Å)", "Pt1": "6 Pt at 2.81 Å and 6 Ba at 3.43 Å [icosahedron]", "Pt2": "2 In at 2.71 and 2.75 Å, 5 Pt (1 at 2.81, 2 at 2.85 and 2 at 2.97 Å) and 5 Ba (2 at 3.32, 1 at 3.42 and 2 at 3.62 Å) [icosahedron]", "In": "6 Pt (3 at 2.71 and 3 at 2.75 Å), 3 Ba at 3.36 Å and 3 In at 3.36 Å"}, "lowest_mixture_of_other_formulas": [{"formula": "BaPt2", "space_group": "Fd-3m", "share_of_atoms": 0.667, "formation_energy_eV_per_atom": -0.863, "structure_is_from": "the Materials Project"}, {"formula": "Ba4Pt9In13", "space_group": "P-6m2", "share_of_atoms": 0.181, "formation_energy_eV_per_atom": -0.765, "structure_is_by_analogy": true}, {"formula": "PtIn", "space_group": "P6_3/mmc", "share_of_atoms": 0.153, "formation_energy_eV_per_atom": -0.626, "structure_is_from": "OQMD"}], "energy_above_that_mixture_meV_per_atom": 33}, "structure": {"cell": {"a": 5.814, "c": 26.578}, "sites": [["Ba", "3a", 0, 0, 0], ["Ba", "6c", 0, 0, 0.141], ["Pt", "3b", 0, 0, 0.5], ["Pt", "18h", 0.1632, 0.8368, 0.4144], ["In", "6c", 0, 0, 0.3314]], "relaxed_in": "r²SCAN", "before_relaxation": {"source": "a calculated one from the Alexandria database", "space_group": "R-3m", "cell": {"a": 5.855, "c": 26.888}, "sites": [["Ba", "3a", 0, 0, 0], ["Ba", "6c", 0, 0, 0.141], ["Pt", "3b", 0, 0, 0.5], ["Pt", "18h", 0.1636, 0.8364, 0.4146], ["In", "6c", 0, 0, 0.3315]]}}, "notes_on_the_results": {"notes": ["The relaxed crystal is itself among the listed phases, one from Alexandria.", "No lower state came from starting with parallel spins."]}, "run_times": {"relaxation_and_ground_state": ["The learned potential PET-MAD, first guess at the structure, which DFT may not use (12 atoms): 17 s on 4 vCPUs (AMD EPYC).", "Our DFT code, r²SCAN single point, 5 runs (12 atoms): from 17 s (32 k-points, spin-polarised) to 42 s (196 k-points, spin-polarised, light settings) on 4 vCPUs (Intel Xeon), summing to 2.4 min.", "Our DFT code, r²SCAN relaxation (12 atoms, 196 k-points, 4 steps): 5 s on 16 vCPUs (AMD EPYC).", "Our DFT code, r²SCAN single point with band energies (12 atoms, 196 k-points, bands at 98 k-points): 22 s on 16 vCPUs (Intel Xeon).", "Our DFT code, r²SCAN single point with density of states (12 atoms, 108 k-points, 864-point k-mesh for the density of states): 8 s on 16 vCPUs (AMD EPYC).", "Our DFT code, r²SCAN+SOC single point with density of states (12 atoms, 108 k-points, 864-point k-mesh for the density of states): 20 s on 16 vCPUs (AMD EPYC).", "Together these used 25 vCPU-minutes."]}}